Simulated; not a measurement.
{"formula": "GaSe2", "space_group": "P1", "property": "point defect", "of": {"defect": "Cl on Se's site", "site": ["Se", "1a", 0.4973, 0.8919, 0.2387]}, "method": {"name": "HSE06 supercell at one k-point, with the atoms held where r²SCAN+rVV10 left them after a search in PBEsol, and corrected for its size", "program": "VASP 6.6.1, with our DFT code for the band gap and the permittivities, and pydefect 0.10.1 for the correction"}, "notes": ["Charges from +1 to −1 were calculated, in a supercell of 48 atoms whose images lie 10.6 Å apart. There, at one mean-value k-point, away from Γ, VASP relaxed 14 defect structures with PBEsol, and then, with r²SCAN+rVV10, the best at each charge that the defect held. A relaxation stops, often at its first step in the second functional, once it is predicted to gain under 4 meV more in the first or 8 meV in the second, and that gain is counted. One that runs out of steps may have up to 50 meV left. The size correction (after Kumagai and Oba) uses a static permittivity of 8.3 to 17.6 by axis. Of three sites it is on the one that is lowest at a charge of +1, by 0.29 and 0.29 eV in PBEsol. Its other charges were started only there, and on another site its levels may differ. Of the four sites that Se has, only three were calculated.", "Only the nearest neighbours are listed, so longer bonds may be left out."], "caution": "The crystal's structure or ground state is in some doubt; see the notes after the results.", "values": {"host_band_gap_eV": 1.6, "stable_charges": [1, -1], "transition_levels": [{"charges": "+1/-1", "above_valence_band_eV": 0.9, "below_conduction_band_eV": 0.7}]}, "structure": {"cell": {"a": 3.849, "b": 6.041, "c": 6.901, "alpha": 69.54, "beta": 87.06, "gamma": 81.91}, "sites": [["Ga", "1a", 0, 0, 0], ["Ga", "1a", 0.324, 0.582, 0.739], ["Se", "1a", 0.1234, 0.9949, 0.6667], ["Se", "1a", 0.4014, 0.4863, 0.4292], ["Se", "1a", 0.4973, 0.8919, 0.2387], ["Se", "1a", 0.8427, 0.4184, 0.9709]], "relaxed_in": "r²SCAN+rVV10", "starting_structure": "a calculated one from the Alexandria database"}, "ground_state": {"method": "r²SCAN+rVV10", "program": "our DFT code", "energy_above_hull_meV_per_atom": 82, "magnetic_order": "none"}, "notes_on_the_results": {"notes": ["VASP then ran HSE06 on three of the defect's structures and on the perfect cell, with the atoms held. Those are the states that were stable in r²SCAN or might become so, and the hybrid hasn't tested any other charge. The valence-band top is the perfect cell's highest level, moved by r²SCAN's step from its k-point to the true top, and the gap of 1.6 eV is HSE06's by our DFT code.", "As the Fermi level rises through the gap, the defect's charge goes from +1 to −1. (+1/−1) lies 0.90 eV above the valence-band top and 0.70 eV below the conduction-band bottom. It takes more than one electron at once (negative U), and there the charge 0 lies 0.32 eV higher.", "Counting from the valence-band top, the study from r²SCAN+rVV10's energies, in the same gap, has (+1/−1) at 0.80 eV.", "At a charge of +1, it has 2 Ga at 2.36 to 2.39 Å, where Se had 1 Se at 2.41 Å and 2 Ga at 2.45 to 2.48 Å (of which 1 Se is now 3.31 Å away), and lies 0.5 Å off the site, and one Se atom has moved 0.8 Å away from the defect's site. At a charge of −1, it has 2 Ga at 2.32 to 2.42 Å, where Se had 1 Se at 2.41 Å and 2 Ga at 2.45 to 2.48 Å (of which 1 Se is now 3.31 Å away), and lies 0.7 Å off the site, and one Ga atom has moved 1.3 Å off its site.", "The remaining notes are on the crystal's structure and ground state.", "At its size, the gap in r²SCAN+rVV10 is typically 20 to 40% too narrow, by our tests, and can be under half the real one."], "on_the_method": {"known_error": "Twenty donors' levels were 0.13 eV from measured ones on average, but the eight deeper than 0.1 eV were 0.3 off and the worst 1.2."}}, "run_times": {"this_property": ["Our DFT code, r²SCAN single point, 2 runs (6 atoms): 13 s (72 k-points) and 30 s (280 k-points) on 4 vCPUs (AMD EPYC).", "Our DFT code, r²SCAN single point with band energies, 3 runs (6 atoms, 72 k-points): from 17 s (bands at 75 k-points) to 27 s (bands at 216 k-points) on 4 vCPUs (AMD EPYC), summing to 66 s.", "Our DFT code, HSE06 single point with band energies (6 atoms, 112 k-points, bands at 4 k-points): 2.2 min on 16 vCPUs (AMD EPYC).", "Our DFT code, r²SCAN single point with band energies (6 atoms, 144 k-points, bands at 4 k-points): 24 s on 4 vCPUs (Intel Xeon).", "Our DFT code, r²SCAN DFPT Γ-point phonons, permittivity and Born charges with their ground state (6 atoms, 160 k-points, 576-point k-mesh for the density and further k-points of its own for the field's response): 1.9 min on 16 vCPUs (AMD EPYC).", "pydefect, finite-size charge corrections, 15 runs: 2 to 3 s each on 4 vCPUs, summing to 31 s.", "Its runs, timed or not, include those on the perfect crystal, and the semilocal search for the defect's structures."]}}